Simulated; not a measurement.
{"formula": "Pr2NiO4", "space_group": "Cmce", "property": "refractive index and optical absorption", "method": {"name": "r²SCAN+U by independent particles, moved to HSE06's gap, without excitons, local fields, phonons or spin–orbit coupling", "program": "our DFT code", "known_error": "We have no test on magnets or with 4f electrons held in the core, and in our tests on 54 other crystals with direct gaps over 1.2 eV, it missed the refractive index measured below the gap by 3% on average."}, "notes": ["In a magnet one shift for all transitions is crude, and those within an ion's own shell, which colour many such crystals, are missing. The 4f electrons of Pr are held in the core, so every transition from or to them is missing, and the real crystal can absorb light below these onsets.", "The onsets share the error of HSE06's gap. In our tests on 44 magnetic insulators of 3d metals, HSE06 missed the measured gap, mostly an edge of absorption, by 0.7 eV on average, and was usually too wide.", "Coordinates of k are in the reciprocal axes of the conventional cell.", "The remaining notes are on the crystal's structure and ground state.", "Pr is calculated as trivalent, with its 4f electrons held in the core, so their moment and levels are left out. Its PAW file is pslibrary's, regenerated with an added f projector that was set by agreement with VASP.", "Pr's filled 4f level can really lie above the anions' bands, and narrow the gap greatly.", "In our tests on oxides of divalent Mn or Ni, the gap in r²SCAN with a U was mostly too narrow, by up to 1.8 eV.", "r²SCAN+U can choose the wrong magnetic order, or give one to a crystal that really has none."], "structure": {"cell": {"a": 5.401, "b": 12.328, "c": 5.614}, "sites": [["Pr", "8f", 0, 0.1362, 0.4849], ["Ni", "4a", 0, 0, 0], ["O", "8e", 0.25, 0.4849, 0.25], ["O", "8f", 0, 0.1775, 0.0576]], "relaxed_in": "r²SCAN+U (U = 2.4 eV on Ni)", "starting_structure": "a measured one from the Crystallography Open Database"}, "values": {"refractive_index_at_long_wavelengths": 2.13, "electronic_permittivity": 4.52, "refractive_index_at_589_nm": 2.18, "refractive_index_at_589_nm_by_polarisation": {"along a": 2.13, "along b": 2.23, "along c": 2.17}, "birefringence_at_long_wavelengths": 0.098, "birefringence_at_589_nm": 0.103, "abbe_number": 32, "onset_of_direct_absorption_at_1_per_μm_eV": 4.33, "onset_above_band_gap_eV": 0.93, "onset_of_direct_absorption_at_10_per_μm_eV": 5.24, "direct_absorption_at_589_nm_per_μm": 0, "efficiency_of_an_ideal_solar_cell_0.5_μm_thick_by_direct_absorption_percent": 0.0}, "ground_state": {"method": "r²SCAN+U", "program": "our DFT code", "energy_above_hull_meV_per_atom": 11, "magnetic_order_without_4f_moments": "antiferromagnetic"}, "notes_on_the_results": {"notes": ["Every transition is moved up by 0.91 eV, which makes the least direct gap 4.05 eV, as in HSE06. The band gap in HSE06 is 3.40 eV, and without phonons nothing is absorbed between the two.", "The transition across r²SCAN+U's least direct gap, at the zone-boundary point k = (0, 1, 0), is forbidden or nearly so: its Kane energy 2|p|²/m is under 0.01 eV. The first transition at that point whose mean Kane energy is 1 eV or more lies 2.38 eV higher.", "Some polarisation reaches 1 per μm at 4.30 eV, and at 5.09 eV all of them do, a spread of 0.79 eV. By axis, it is first reached at 4.30 eV along a, 5.09 eV along b and 4.50 eV along c.", "Up to 11 eV, the mean ε₂, smoothed, has a peak of 7.4 at 8.3 eV."]}, "run_times": {"this_property": ["Our DFT code, HSE06 single point with band energies (14 atoms, 36 k-points, bands at 3 k-points, spin-polarised): 3.5 min on 16 vCPUs (AMD EPYC).", "Our DFT code, r²SCAN+U single point with independent-particle optics, 2 runs (14 atoms, 200 k-points, spin-polarised): 38 s (1 k-point for the optics, 53 empty bands) and 9.3 min (72 empty bands) on 16 vCPUs (AMD EPYC).", "Together these used 3.6 vCPU-hours."]}}